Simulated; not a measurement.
{"formula": "WMoSe4", "space_group": "P-6m2", "property": "point defect", "of": {"defect": "Mo on W's site"}, "method": {"name": "HSE06 supercell at one k-point, with the atoms held where r²SCAN+rVV10 left them after a search in PBEsol, and corrected for its size", "program": "VASP 6.6.1, with our DFT code for the band gap and the permittivities, and pydefect 0.10.1 for the correction", "known_error": "This sort of defect wasn't checked systematically, but donors' levels deeper than 0.1 eV were 0.3 eV from measured ones on average, and anion vacancies' 0.5 eV."}, "notes": ["Charges from +2 to −2 were calculated, in a supercell of 54 atoms whose images lie 9.9 Å apart. There, at one mean-value k-point, away from Γ, VASP relaxed 13 defect structures with PBEsol, and then, with r²SCAN+rVV10, the best at each charge that the defect held. A relaxation stops, often at its first step in the second functional, once it is predicted to gain under 4 meV more in the first or 8 meV in the second, and that gain is counted. One that runs out of steps may have up to 50 meV left. The size correction (after Kumagai and Oba) uses a static permittivity of 6.6 to 15.5 by axis.", "Where Mo has a partly filled d or f shell, its levels are less sure, since its structures and spins are r²SCAN's, and a hybrid too can misplace such a shell.", "An electron that might trap itself beside it wasn't sought. Only the nearest neighbours are listed, so longer bonds may be left out."], "caution": "The crystal's structure or ground state is in some doubt; see the notes after the results.", "values": {"host_band_gap_eV": 1.42, "stable_charges": [0], "transition_levels": []}, "structure": {"cell": {"a": 3.302, "c": 13.122}, "sites": [["W", "1a", 0, 0, 0], ["Mo", "1d", "1/3", "2/3", 0.5], ["Se", "2g", 0, 0, 0.3736], ["Se", "2h", "1/3", "2/3", 0.1269]], "relaxed_in": "r²SCAN+rVV10", "starting_structure": "a calculated one from the Alexandria database"}, "ground_state": {"method": "r²SCAN+rVV10", "program": "our DFT code", "energy_above_hull_meV_per_atom": 1, "magnetic_order": "none"}, "notes_on_the_results": {"notes": ["VASP then ran HSE06 on one of the defect's structures and on the perfect cell, with the atoms held. Those are the states that were stable in r²SCAN or might become so, and the hybrid hasn't tested any other charge. The valence-band top is the perfect cell's highest level, moved by r²SCAN's step from its k-point to the true top, and the gap of 1.4 eV is HSE06's by our DFT code. These values leave out spin–orbit coupling, which narrows the ground state's gap by 0.06 eV.", "The defect is neutral at every Fermi level, with no level found in the gap. No positive state was found to be stable in the gap. No negative state was found to be stable in the gap.", "Counting from the valence-band top, the study from r²SCAN+rVV10's energies, in the same gap, has no level in the gap.", "At a charge of 0, it has 6 Se at 2.53 Å, where W had 6 Se at 2.53 Å.", "The remaining notes are on the crystal's structure and ground state.", "At its size, the gap in r²SCAN+rVV10 is typically 20 to 40% too narrow, by our tests, and can be under half the real one."]}, "run_times": {"this_property": ["Our DFT code, r²SCAN single point, 2 runs (6 atoms): 7 s (98 k-points) and 10 s (363 k-points) on 4 vCPUs (AMD EPYC).", "Our DFT code, r²SCAN single point with band energies, 3 runs (6 atoms): from 7 s (98 k-points, bands at 70 k-points) to 16 s (98 k-points, bands at 18 k-points) on 4 vCPUs, summing to 30 s.", "Our DFT code, HSE06 single point with band energies (6 atoms, 128 k-points, bands at 2 k-points): 35 s on 16 vCPUs (AMD EPYC).", "Our DFT code, r²SCAN DFPT Γ-point phonons, permittivity and Born charges with their ground state (6 atoms, 300 k-points, further k-points of its own for the field's response): 34 s on 16 vCPUs (AMD EPYC).", "pydefect, finite-size charge corrections, 12 runs: 2 to 3 s each on 4 vCPUs (AMD EPYC), summing to 28 s.", "Its runs, timed or not, include those on the perfect crystal, and the semilocal search for the defect's structures."]}}